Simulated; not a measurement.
{"formula": "RbAg2Br6", "space_group": "C2/m", "property": "relaxed structure and formation energy", "method": {"name": "r²SCAN+rVV10", "program": "dft", "known_error": "On compounds with a large volume per atom in our tests, it missed measured formation enthalpies by 0.06 eV per atom and volumes by 1.7% on average. Its competing phases and elements may have used any of our builds. Put on one zero, their energies agreed within 0.13 meV per atom in nine of ten, but about one magnetic run in fifty ended in another state."}, "notes": ["A learned potential took the relaxation's first steps, and DFT finished it. No distortion of lower symmetry was looked for, except any that an order of spins or orbitals brings, so the crystal may be unstable against one.", "The hull is built from a list of measured and predicted phases of these elements, in the same method. Most of those were relaxed by a learned potential and then loosely by DFT, which in a few left the potential's cell as it was.", "In our tests the cohesive energies of 22 transition metals missed by 0.4 eV per atom on average, and a compound carries its elements' errors in proportion.", "The states at the Fermi level are averaged over about 0.1 eV.", "A label such as Br1 counts that element's sites, in the structure's order.", "The formation energy is relative to bcc Rb, fcc Ag and solid Br₂."], "caution": "Some of these results are doubtful; see the notes after them.", "values": {"formation_energy_eV_per_atom": -0.563, "energy_above_hull_meV_per_atom": 120, "cohesive_energy_eV_per_atom": 2.35, "band_gap_eV": 0.0, "states_at_fermi_level_per_eV_per_atom": 0.3, "unenhanced_sommerfeld_coefficient_mJ_per_K2_per_mol_of_atoms": 0.7, "density_g_per_cm3": 4.26, "volume_Å3_per_atom": 33.84, "magnetic_order": "none", "list_of_orders": [{"order": "parallel spins", "energy_meV_per_magnetic_atom": -2.1}, {"order": "no moments", "energy_meV_per_magnetic_atom": 0}], "dimensions_of_bonding": 3, "is_polar": false, "nearest_neighbours_Å": {"Br–Br": 2.34, "Ag–Br": 2.53, "Rb–Br": 3.4}, "neighbours": {"Rb": "8 Br (2 at 3.40, 4 at 3.45 and 2 at 3.58 Å) [RbBr₈ cube]", "Ag": "5 Br at 2.53 to 2.99 Å [AgBr₅ square pyramid]", "Br1": "3 Ag (1 at 2.62 and 2 at 2.72 Å) and 1 Rb at 3.40 Å", "Br2": "1 Ag at 2.53 Å and 2 Rb at 3.45 Å", "Br3": "1 Br at 2.34 Å, 1 Ag at 2.99 Å (Br–Br–Ag 114°) and 1 Rb at 3.58 Å"}, "shortest_distances_of_other_pairs_Å": {"Ag–Ag": 3.99}, "lowest_mixture_of_other_formulas": [{"formula": "RbAgBr3", "space_group": "P4mm", "share_of_atoms": 0.556, "formation_energy_eV_per_atom": -1.043, "structure_is_from": "the Materials Project"}, {"formula": "Ag3Br4", "space_group": "C2/m", "share_of_atoms": 0.259, "formation_energy_eV_per_atom": -0.397, "structure_is_by_analogy": true}, {"formula": "Br2", "share_of_atoms": 0.185}], "energy_above_that_mixture_meV_per_atom": 120}, "structure": {"cell": {"a": 14.651, "b": 5.391, "c": 13.261, "beta": 144.44}, "sites": [["Rb", "2a", 0, 0, 0], ["Ag", "4i", 0.4093, 0, 0.6862], ["Br", "4i", 0.1253, 0, 0.3561], ["Br", "4i", 0.3429, 0, -0.0137], ["Br", "4i", 0.419, 0, 0.3562]], "relaxed_in": "r²SCAN+rVV10", "before_relaxation": {"source": "a calculated one from the Alexandria database", "space_group": "C2/m", "cell": {"a": 18.162, "b": 5.541, "c": 12.784, "beta": 133.61}, "sites": [["Rb", "2a", 0, 0, 0], ["Ag", "4i", 0.3597, 0, 0.625], ["Br", "4i", 0.1667, 0, 0.3889], ["Br", "4i", 0.4585, 0, 0.1215], ["Br", "4i", 0.4837, 0, 0.3915]]}}, "notes_on_the_results": {"notes": ["The crystal's relaxation moved far from the starting structure.", "Through its 5 Br, Ag shares edges with 2 Ag, and corners with 2 Ag (Ag–Br–Ag 166°). That count leaves out Rb.", "This is the lowest state found from seven collinear starts. The list's distances and energies, per Ag, are from rougher runs with fewer k-points, on the structure relaxed from parallel spins. With the two compared states relaxed and with the full k-points, none of them keeps its moments.", "By the formula's charges, there are holes on its Ag or its anions, which r²SCAN+rVV10 may spread too far. So the real crystal may have moments or a gap, as most other salts with such holes do in our calculations."]}, "run_times": {"relaxation_and_ground_state": ["The learned potential PET-MAD, first guess at the structure, which DFT may not use (9 atoms): 13 s on 4 vCPUs (AMD EPYC).", "r²SCAN+rVV10 single point, 4 runs (9 atoms): from 6 s (72 k-points, light settings) to 21 s (24 k-points, spin-polarised) on 4 vCPUs (Intel Xeon), summing to 55 s.", "r²SCAN+rVV10 single point, 18 runs: from 7 s (9 atoms, 72 k-points, spin-polarised, light settings) to 38 s (9 atoms, 300 k-points, spin-polarised) on 16 vCPUs, summing to 4.0 min.", "r²SCAN+rVV10 relaxation, 3 runs (9 atoms, spin-polarised): from 22 s (81 k-points, 14 steps) to 76 s (135 k-points, 6 steps) on 16 vCPUs, summing to 2.8 min.", "r²SCAN+rVV10 single point with band energies (9 atoms, 144 k-points, bands at 209 k-points): 17 s on 16 vCPUs (Intel Xeon).", "Together these used 2.0 vCPU-hours."]}}